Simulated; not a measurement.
{"formula": "Ba4CaMg3", "space_group": "Pmmm", "property": "relaxed structure and formation energy", "method": {"name": "r²SCAN", "program": "dft", "known_error": "On alloys and other crystals with few anions or none in our tests, it missed measured formation enthalpies by 0.05 eV per atom and volumes by 1.5% on average. Its competing phases and elements may have used any of our builds. Put on one zero, their energies agreed within 0.13 meV per atom in nine of ten, but about one magnetic run in fifty ended in another state."}, "notes": ["A learned potential took the relaxation's first steps, and DFT finished it. No distortion of lower symmetry was looked for, except any that an order of spins or orbitals brings, so the crystal may be unstable against one.", "The states at the Fermi level are averaged over about 0.1 eV.", "A label such as Ba1 counts that element's sites, in the structure's order."], "structure": {"cell": {"a": 4.461, "b": 6.338, "c": 12.777}, "sites": [["Ba", "1a", 0, 0, 0], ["Ba", "1c", 0, 0, 0.5], ["Ba", "2r", 0, 0.5, 0.2664], ["Ca", "1f", 0.5, 0.5, 0], ["Mg", "1h", 0.5, 0.5, 0.5], ["Mg", "2s", 0.5, 0, 0.2421]], "relaxed_in": "r²SCAN", "before_relaxation": {"source": "a calculated one from the Alexandria database", "space_group": "Pmmm", "cell": {"a": 4.468, "b": 6.28, "c": 12.562}, "sites": [["Ba", "1a", 0, 0, 0], ["Ba", "1c", 0, 0, 0.5], ["Ba", "2r", 0, 0.5, 0.2645], ["Ca", "1f", 0.5, 0.5, 0], ["Mg", "1h", 0.5, 0.5, 0.5], ["Mg", "2s", 0.5, 0, 0.2412]]}}, "values": {"formation_energy_eV_per_atom": null, "cohesive_energy_eV_per_atom": 1.94, "band_gap_eV": 0.0, "states_at_fermi_level_per_eV_per_atom": 0.78, "unenhanced_sommerfeld_coefficient_mJ_per_K2_per_mol_of_atoms": 1.83, "density_g_per_cm3": 3.04, "volume_Å3_per_atom": 45.16, "magnetic_order": "antiferromagnetic", "kind_of_order_is_decided_in_this_method": true, "net_moment_μB_per_formula_unit": 0.0, "dimensions_of_bonding": 3, "is_polar": false, "nearest_neighbours_Å": {"Ba–Mg": 3.73, "Ba–Ca": 3.88}, "neighbours": {"Ba1": "4 Mg at 3.81 Å, 4 Ca at 3.88 Å and 2 Ba at 4.46 Å", "Ba2": "8 Mg (4 at 3.88 and 4 at 3.98 Å) and 6 Ba (4 at 4.35 and 2 at 4.46 Å)", "Ba3": "6 Mg (2 at 3.73 and 4 at 3.89 Å), 2 Ca at 4.07 Å and 4 Ba (2 at 4.35 and 2 at 4.46 Å)", "Ca": "8 Ba (4 at 3.88 and 4 at 4.07 Å)", "Mg1": "8 Ba (4 at 3.73 and 4 at 3.88 Å) [cube]", "Mg2": "8 Ba (2 at 3.81, 4 at 3.89 and 2 at 3.98 Å)"}, "energy_above_hull_meV_per_atom": null}, "notes_on_the_results": {"notes": ["The energy above the hull has no value, since the competing phases weren't searched for spins that no one atom holds, which could lower them too. Nor were the elements, so the formation energy, which such spins could change by much of its size, has no value either.", "The spin density's absolute value adds up to 2.40 μB per formula unit, and the moments within atomic spheres, without their signs, to 0.38. Before it's relaxed, this state lies 2.6 meV per atom below the one without spin, and 2.6 on a finer k-mesh. Another pattern of the spins is too close in energy to rank, so the pattern is in doubt, and with it the bands near the Fermi level. DFT often gives a metal weak moments that the real one lacks, so this one's may not be real."]}, "run_times": {"relaxation_and_ground_state": ["The learned potential PET-MAD, first guess at the structure, which DFT may not use (8 atoms): 14 s on 4 vCPUs (AMD EPYC).", "r²SCAN single point, 3 runs (8 atoms): from 10 s (96 k-points, light settings) to 29 s (30 k-points, spin-polarised) on 4 vCPUs (AMD EPYC), summing to 65 s.", "r²SCAN relaxation, 2 runs (8 atoms): 12 s (126 k-points, 5 steps) and 16 s (252 k-points, 4 steps) on 16 vCPUs (AMD EPYC).", "r²SCAN single point, 23 runs: from 9 s (8 atoms, 64 k-points, light settings) to 7.2 min (16 atoms, 308 k-points, spin-polarised) on 4 vCPUs (Intel Xeon), summing to 27 min.", "r²SCAN relaxation (16 atoms, 48 k-points, spin-polarised, 5 steps): 3.5 min on 4 vCPUs (Intel Xeon).", "r²SCAN relaxation (16 atoms, 120 k-points, spin-polarised, 4 steps): 1.8 min on 16 vCPUs (Intel Xeon).", "r²SCAN single point with band energies (16 atoms, 120 k-points, bands at 84 k-points, spin-polarised): 2.6 min on 16 vCPUs (Intel Xeon).", "Together these used 3.4 vCPU-hours."]}}